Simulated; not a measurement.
{"formula": "Ga3BN4", "space_group": "Cm", "property": "Seebeck coefficient against doping and temperature", "of": {"carriers": "holes"}, "method": {"name": "Boltzmann equation at a constant relaxation time, on r²SCAN's bands with spin–orbit coupling", "program": "The DFT code and BoltzTraP2 26.3.1"}, "notes": ["BoltzTraP2 interpolated the bands from 252 k-points that symmetry leaves distinct, and misses further points near the edges by about 2 meV.", "Each mass is that of one parabolic band with as many holes and the same conductivity or Seebeck coefficient.", "The values without an axis are for grains of all orientations side by side. In so low a symmetry the axes are the conductivity's principal ones, which are found anew at each doping and temperature.", "While one sign of carrier conducts, the coefficient depends on how the relaxation time changes with energy, and not on its length. The second set of values has scattering in proportion to the density of states, which in doped crystals missed measurements by more, nearly always falling short, and sometimes had the wrong sign.", "Doping only moves the Fermi level in the static crystal's bands, which is crude at 10²¹ per cm³. Phonon drag and polarons are left out, and whether the crystal can be so doped or so heated isn't calculated.", "The remaining notes are on the crystal's structure and ground state.", "The gap in r²SCAN is typically 20 to 30% too narrow, by our tests."], "caution": "Some of these results are doubtful; see the notes after them.", "values": {"net_doping_per_cm3": [1e+18, 1e+19, 1e+20, 1e+21], "seebeck_coefficient_microvolt_per_K": {"300 K": [498, 303, 128, 57], "600 K": [605, 408, 222, 115], "900 K": [694, 496, 306, 167]}, "seebeck_coefficient_with_scattering_by_density_of_states_microvolt_per_K": {"300 K": [438, 245, 81, -11], "600 K": [532, 334, 147, 18], "900 K": [594, 396, 204, 58]}, "seebeck_coefficient_by_axis_microvolt_per_K": {"best conducting": {"300 K": [489, 294, 117, 33], "600 K": [581, 384, 195, 83], "900 K": [657, 459, 269, 137]}, "second": {"300 K": [523, 328, 155, 84], "600 K": [656, 459, 276, 148], "900 K": [753, 555, 362, 195]}, "third": {"300 K": [528, 333, 159, 70], "600 K": [652, 455, 265, 136], "900 K": [735, 537, 345, 187]}}, "conductivity_over_relaxation_time_1e18_per_ohm_m_s": {"300 K": [0.035, 0.35, 3.1, 18], "600 K": [0.027, 0.27, 2.5, 18], "900 K": [0.022, 0.22, 2.1, 18]}, "conductivity_over_relaxation_time_by_axis_1e18_per_ohm_m_s": {"best conducting": {"300 K": [0.081, 0.79, 6.6, 25], "600 K": [0.055, 0.54, 4.8, 25], "900 K": [0.039, 0.38, 3.6, 23]}, "second": {"300 K": [0.014, 0.14, 1.4, 16], "600 K": [0.014, 0.14, 1.4, 16], "900 K": [0.015, 0.15, 1.5, 17]}, "third": {"300 K": [0.012, 0.12, 1.2, 12], "600 K": [0.013, 0.13, 1.3, 12], "900 K": [0.013, 0.13, 1.3, 13]}}, "fermi_level_below_the_valence_band_top_eV": {"300 K": [-0.09, -0.03, 0.06, 0.24], "600 K": [-0.24, -0.12, 0.01, 0.21], "900 K": [-0.42, -0.24, -0.06, 0.18]}, "conductivity_mass_in_electron_masses": {"300 K": [0.79, 0.81, 0.92, 1.6], "600 K": [1.0, 1.0, 1.1, 1.6], "900 K": [1.3, 1.3, 1.3, 1.6]}, "seebeck_mass_in_electron_masses": {"300 K": [1.0, 1.0, 1.1, 1.9], "600 K": [1.2, 1.2, 1.3, 2.1], "900 K": [1.6, 1.6, 1.7, 2.4]}, "highest_power_factor_over_relaxation_time_1e10_W_per_m_K2_s": {"300 K": 5.8, "600 K": 24, "900 K": 49}, "doping_at_that_power_factor_per_cm3": {"300 K": 1e+21, "600 K": 1e+21, "900 K": 1e+21}, "seebeck_coefficient_at_that_power_factor_microvolt_per_K": {"300 K": 57, "600 K": 115, "900 K": 167}, "with_a_coefficient_of_at_least_100_microvolt_per_K": {"highest_power_factor_over_relaxation_time_1e10_W_per_m_K2_s": {"300 K": 5.2}, "doping_at_that_power_factor_per_cm3": {"300 K": 7e+19}, "seebeck_coefficient_at_that_power_factor_microvolt_per_K": {"300 K": 149}}, "gap_of_these_bands_eV": 2.77}, "structure": {"cell": {"a": 11.122, "b": 3.045, "c": 5.264, "beta": 117}, "sites": [["Ga", "2a", 0, 0, 0], ["Ga", "2a", 0.2404, 0, 0.5795], ["Ga", "2a", 0.4822, 0, 0.4809], ["B", "2a", 0.7351, 0, 0.0501], ["N", "2a", 0.0517, 0, 0.3894], ["N", "2a", 0.2871, 0, 0.256], ["N", "2a", 0.5748, 0, 0.8993], ["N", "2a", 0.8011, 0, 0.8373]], "relaxed_in": "r²SCAN", "starting_structure": "an ordered model of a disordered alloy, made by putting other elements into a structure from the Materials Project or the Crystallography Open Database and relaxing it with the learned potential PET-OMat"}, "ground_state": {"method": "r²SCAN", "program": "dft", "energy_above_hull_meV_per_atom": 271, "magnetic_order": "none"}, "notes_on_the_results": {"notes": ["The bands have a gap of 2.77 eV, against a gap of 2.77 eV without spin–orbit coupling.", "Within 0.3 eV of their top, the valence bands have maxima at Γ (one valley) and at Γ (one valley, 0.23 eV lower).", "The highest power factor is sought among the dopings of 10¹⁷ to 10²¹ per cm³ that give the coefficient the carriers' own sign, and leave the Fermi level within 0.5 eV of the gap. At 300, 600 and 900 K it is still rising at one of those limits. At 300 K its coefficient is under 100 μV/K in size, so the carriers' own conduction of heat would leave a poor thermoelectric.", "The remaining notes are on the crystal's structure and ground state.", "Another structure of this formula, one from the Materials Project in space group P-43m, lies 45 meV per atom below the crystal."], "on_the_method": {"known_error": "In our only tests with gaps over 1 eV in r²SCAN, on three oxides and TiCoSb, whose gaps reach 2.2 eV, it fell short of all 14 measured coefficients, typically by a third."}}, "run_times": {"this_property": ["r²SCAN+SOC single point with band energies, 3 runs (8 atoms, 135 k-points): from 7 s (bands at 55 k-points) to 14 s (bands at 137 k-points) on 16 vCPUs (AMD EPYC), summing to 31 s.", "BoltzTraP2, band interpolation and Boltzmann transport (8 atoms, 10 bands, 252 irreducible k-points): 9 s on 4 vCPUs (Intel Xeon).", "BoltzTraP2, band interpolation and search for valleys (8 atoms, 10 bands, 252 irreducible k-points): 6 s on 4 vCPUs (Intel Xeon).", "Together these used 9.3 vCPU-minutes."]}}